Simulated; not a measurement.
{"formula": "ZnGeP2", "space_group": "I-42d", "property": "barrier to an ion's migration", "of": {"ion": "Zn", "charge": 2, "mechanism": "vacancy", "path": "the easiest"}, "method": {"name": "r²SCAN in a supercell, on paths from nudged elastic bands in the learned potential PET-MAD", "program": "The DFT code, with UPET 0.3.1 and ASE 3.30 for the paths", "known_error": "For doubly charged ions in crystals without moments we have compared only four barriers with measurements, which plain r²SCAN missed by 0.1 to 0.3 eV, three of them too low."}, "notes": ["The barrier is the least energy, above the lowest form of one isolated vacancy, at which the hops that were found join into an endless path. The energy to make the vacancy, its binding to other defects, and zero-point motion are left out.", "The supercell has 64 atoms and repeats every 10.9 Å, with the crystal's lattice held. The vacancy is made by removing Zn²⁺, against a uniform background charge, so no polaron goes with it.", "The potential's own values and the size corrections come from structures that the learned potential PET-MAD relaxed and DFT didn't. The potential was trained on r²SCAN, and has no notion of charge.", "Each energy has its own size correction, for the strain between the defect and its periodic copies, which the potential finds in a cell of 320 atoms. By a sum over point charges, the charge's interaction with its copies makes the barrier too high by about 0.6 eV divided by the static permittivity, which wasn't calculated.", "Fixed settings of the search for hops, unless a run says otherwise: BFGS relaxes the defect's forms to 0.015 eV/Å or for 150 steps, whichever comes first. A band starts with 5 to 9 images between its ends, and has springs of 1 eV/Å² and the improved tangent. FIRE moves it to 0.3 eV/Å or for 25 steps, and then, with its top image climbing and looser limits for the others, to 0.04 eV/Å or for 80 steps. A band that passes a resting place is split there. A top image that hasn't settled is then moved on its own, by BFGS. A hop is given up if its ends relax to other places, if over 0.12 eV/Å is left on its top image, or if an atom jumps over 2.2 Å between images. In a larger cell BFGS relaxes each form and saddle to 0.01 eV/Å or for 110 steps, with a saddle kept from moving along its band. Any band still running 120 minutes into the search is stopped, and so is any relaxation at 180 minutes.", "Fixed settings of DFT's correction of a hop: it takes up to 10 quasi-Newton steps, which start from the potential's force constants and move no atom over 0.2 Å. They end once the next is predicted to change the energy by under 0.02 eV, or 0.06 after the last that is allowed, and that change is added. A saddle whose first forces reach 0.15 eV/Å (rms) is also tested by a step off it, if any step is left.", "The remaining notes are on the crystal's structure and ground state.", "The gap in r²SCAN is typically 20 to 30% too narrow, by our tests."], "caution": "Some of these results are doubtful; see the notes after them.", "values": {"barrier_eV": 1.52, "path_crosses_the_crystal": "in all three directions", "hops_calculated_in_DFT": [{"between": "two Zn sites", "length_Å": 3.82, "direction": "along ⟨201⟩", "saddle_above_the_lowest_form_eV": 1.52}], "neighbours_of_the_moving_ion": {"at_the_limiting_saddle": "3 P at 2.25 to 2.52 Å, 2 more P at 2.74 to 2.94 Å and 2 Ge at 3.04 to 3.12 Å", "nearest_other_atom_there": "P at 3.61 Å", "nearest_P_there_had_they_not_moved": "1.94 to 2.66 Å", "nearest_P_when_it_is_on_its_lattice_site": "4 at 2.36 Å"}, "size_correction_in_the_barrier_eV": -0.02, "by_the_learned_potential_alone": {"barrier_eV": 1.48, "energies_along_the_limiting_hop_without_size_correction_eV": [0.0, 0.34, 1.17, 1.5, 1.44, 1.2, 0.76, 0.24, 0.0], "limiting_hop_bows_by_Å": 0.6}}, "structure": {"cell": {"a": 5.447, "c": 10.73}, "sites": [["Zn", "4a", 0, 0, 0], ["Ge", "4b", 0, 0, 0.5], ["P", "8d", 0.2542, 0.25, 0.125]], "relaxed_in": "r²SCAN", "starting_structure": "a measured one from the Crystallography Open Database"}, "ground_state": {"method": "r²SCAN", "program": "dft", "energy_above_hull_meV_per_atom": 0, "magnetic_order": "none"}, "notes_on_the_results": {"notes": ["For the vacancy, DFT's energy is that of a structure which the potential relaxed and DFT didn't, since DFT's forces on it were already small.", "On the potential's vacancy and saddle, r²SCAN found forces of 0.06 eV/Å (rms). Relaxing the saddle in r²SCAN moved atoms by up to 0.03 Å. That took 1 step for the saddle.", "In the supercell the potential has 1.50 eV for the saddle that limits its own easiest path, and on the same structures, with no atom moved, a second potential, PET-OMat, has 1.35 eV.", "The search follows a limited number of forms and hops, and can miss a lower path. Of 2 candidate hops, 1 was followed to a saddle.", "The remaining notes are on the crystal's structure and ground state.", "Learned potentials relaxed some other structures of this formula and put them higher, and DFT didn't calculate them, so one may still be lower."]}, "run_times": {"this_property": ["The learned potential PET-MAD, relaxations and nudged elastic bands for a vacancy's hops (63 atoms, at least 1 path, minima and saddles relaxed again with 319 atoms): 1.9 min on 16 vCPUs (AMD EPYC).", "The learned potential PET-MAD, finite-difference Hessian to precondition DFT's steps, 2 runs (63 atoms): 40 to 41 s each on 4 vCPUs (Intel Xeon).", "r²SCAN single point, 3 runs (63 atoms, 1 k-point, charged cell): 23 to 26 s each on 4 vCPUs (AMD EPYC), summing to 75 s.", "Together these used 41 vCPU-minutes."]}}